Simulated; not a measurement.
{"step": "As–H + H in a bond of the channel → bare As + H₂, in a cell of charge +1", "site": "a dangling bond on As, backed by two Ga and one In", "place": "1.0 Å into the In₀.₅Ga₀.₅As from interface 1, the upper (110) face of In₀.₅Ga₀.₅As under Al₂O₃", "stack": "Al₂O₃ on In₀.₅Ga₀.₅As(110)", "series": ["H that takes the H off one passivated site (at H112, a dangling bond on As, backed by two Ga and one In) in a stack of Al₂O₃ on In₀.₅Ga₀.₅As(110), by that H", "the step X–H + H in a bond of the channel → bare X + H₂, in a cell of charge +1 (X is the site's own atom), at the dangling bonds in a stack of Al₂O₃ on In₀.₅Ga₀.₅As(110)"], "model": "The clean cell has 262 atoms and is 11.8 × 12.5 Å in the plane. It repeats 18 Å of In₀.₅Ga₀.₅As and 12 Å of amorphous Al₂O₃, with no vacuum. The cell is a periodic stack of 18 Å of In₀.₅Ga₀.₅As(110), at its own r²SCAN lattice in the plane, and 12 Å of amorphous Al₂O₃, of about 3.2 g/cm³. The alloy is ordered, with In and Ga in alternate (110) planes, and Ga in the outer ones. The channel's two faces have 8 Ga–O, 4 As–Al, 2 Ga–H and 2 As–H bonds. The film has just enough oxygen to close every shell. The learned potentials NEP89 and PET-MAD melted the film and cooled it over about 110 ps, with restraints that kept the faces' chosen bonds, the layers and a small dipole, and kept it from crystallising. It was chosen from several such quenches for a clean gap and a weak field in the channel, in r²SCAN. r²SCAN made and undid 12 defects in it, to let it settle, and relaxed its atoms and its period. A real interface has many local structures, and this is only one model. Its faces' As was allowed to bond to the film's metal but not to O, which sets a large dipole. Six As and two Ga atoms there are threefold. In HSE06 the film's bands, and probably its defects' levels with them, lie 1.5 eV lower against the channel than on a cation-terminated (001) face, and the barrier for electrons is 1.2 eV in place of 2.8. Measured barriers are nearer the latter.", "method": "Plane-wave PAW DFT in our DFT code, with waves that fade out about a cutoff of 510 eV and end at 561, the one k-point (¼, ¼, ¼) and 0.01 eV of Gaussian smearing. A model of springs sketched routes for this step, with its possible partners and the sides from which they meet. A learned potential followed those, and proposed 3 routes. The meta-GGA r²SCAN took a single point at each one's top, and relaxed the ends of the lowest 2, with all atoms free in a fixed lattice. It ran a climbing-image nudged elastic band of five inner images on 1 of them. The screened hybrid HSE06 then relaxed that route's ends and band again. The values in the double range-separated hybrid HISS are single points on HSE06's structures. A charge's periodic images are removed by this study's own solution of Komsa and Pasquarello's model for layered dielectrics. A band edge is the bulk's in the same functional, lined up by the potential in its layer. Every functional's start, top and end were solved with a search for lower electronic states. This is one step at one site of one model, and another mechanism can be lower. The energies have no vibrations, tunnelling or temperature.", "known_errors": "Against 10 measured activation energies of H₂'s reaction with dangling bonds and of the H's loss, with zero-point terms, HSE06 was 0.35 eV off on average (16% of their size). That missed our marks, but beat predicting no change between like cases. The others' mean misses were: HISS 0.36 eV (17%), r²SCAN 0.39 eV (18%). At the Si and Ge of a channel, its barriers counted from H₂ in the gas were on average 0.33 eV too low (21%), and its energies to free an H atom 0.48 eV too high (18%). Some of the measured barriers count from H₂ dissolved in the oxide, which could move that first error by 0.1 eV (6%) either way. Those are all in Si, SiGe, SiC or SiO₂, and no other material's, passivant's or step's energy was checked. This stack's HSE06 barrier for holes from In₀.₅Ga₀.₅As into amorphous Al₂O₃, as a mean over its interfaces, is 1.04 eV (39%) over one laboratory's measurement. This stack's HSE06 barrier for electrons from the valence edge of In₀.₅Ga₀.₅As into amorphous Al₂O₃, as a mean over its interfaces, is 1.63 eV (48%) under the median of 2 laboratories' measurements. In 162 cases drawn at random, a wider search from another seed found a top over 0.1 eV lower in r²SCAN for 11, by up to 1.05 eV (65% of its barrier). In 124 cases, VASP's r²SCAN barrier on the same structures differed by 0.01 eV on average (0.9%).", "notes": ["In HSE06 and r²SCAN H264 starts on As105 alone, and not midway in a bond.", "The two paths differ in whether As95–Ga106, Ga104–As105, As95–As105 and Ga106–O262 change, so some of the functionals' spread may come from that.", "In HSE06, HISS and r²SCAN the start has spin or a change of bonds elsewhere in the stack. Its energy then depends on this thin cell, so no barrier or reaction energy uses it.", "In HSE06, HISS and r²SCAN the top has spin or a change of bonds elsewhere in the stack. Its energy then depends on this thin cell, so no barrier or reaction energy uses it.", "In r²SCAN the end has a hole in the stack's own bands, or on atoms further from the site. Its energy then may depend on this thin cell, so no barrier or reaction energy uses it."], "conventions": "The reaction energy is the end's less the start's. Each is this route's own local minimum, with the reactants or the products side by side, and their lowest form can lie well under it. Atoms keep their numbers in the clean stack, but for added ones and the site's own H, which follow those, and z runs across the layers. Each near atom is given in one periodic image, so a bond may cross the cell's edge. An IAO charge is an atom's charge in our DFT code's intrinsic atomic orbitals. This thin cell's gap is wider than the bulk's, so it can hold a carrier on atoms that it would leave in a thick layer.", "bonds_in_HSE06": {"broken": ["As95–Ga106", "As103–H263", "Ga104–As105", "As105–H264"], "formed": ["As95–As105", "Ga106–O262", "H263–H264"]}, "paths": {"HSE06": {"distance_along_it_angstrom": [0.0, 0.83, 1.75, 2.6, 3.48, 4.32, 5.12], "uncorrected_energy_eV": [0.0, 0.17, 0.93, 2.01, 1.64, 1.32, 1.28], "lengths_angstrom": {"As95–As105": [3.85, 3.79, 3.75, 3.64, 3.03, 2.59, 2.55], "As95–Ga106": [2.43, 2.45, 2.47, 2.48, 2.51, 2.68, 2.92], "As103–H263": [1.51, 1.52, 1.54, 1.95, 2.37, 2.59, 2.8], "Ga104–As105": [2.68, 2.66, 2.68, 2.74, 2.96, 3.1, 3.11], "Ga104–H264": [3.44, 3.27, 3.09, 2.97, 3.3, 3.68, 3.96], "As105–H264": [1.5, 1.51, 1.53, 1.86, 2.46, 2.82, 2.99], "Ga106–O262": [2.98, 2.87, 2.81, 2.79, 2.71, 2.53, 2.24], "H263–H264": [4.09, 3.1, 1.96, 0.92, 0.76, 0.75, 0.75]}}, "r²SCAN": {"note": "These energies are of the electronic state that the band followed. With the atoms unmoved, the search for lower states lowered the end by 0.10 eV. Only the start, top and end were searched.", "distance_along_it_angstrom": [0.0, 0.94, 1.6, 2.47, 3.23, 4.04, 4.83], "uncorrected_energy_eV": [0.0, 0.22, 0.73, 1.79, 1.53, 1.4, 1.36], "lengths_angstrom": {"As103–H263": [1.52, 1.52, 1.53, 1.9, 2.39, 2.63, 2.72], "Ga104–H264": [3.44, 3.24, 3.09, 2.95, 3.26, 3.74, 4.24], "As105–H264": [1.5, 1.51, 1.52, 1.85, 2.34, 2.61, 3.08], "H263–H264": [4.08, 2.95, 2.12, 0.95, 0.76, 0.75, 0.74]}}}, "hydrogen's_vibrations_in_r²SCAN": {"moving_atoms_with_all_others_held": ["H263", "H264"], "harmonic_modes_per_cm": {"start": [437, 471, 537, 572, 2160, 2232], "top": ["522i", 424, 745, 954, 1154, 1423], "end": [94, 296, 369, 455, 507, 4326]}, "zero_point_energy_to_add_eV": {"barrier": {"H": -0.106, "D": -0.075}, "reverse_barrier": {"H": -0.083, "D": -0.059}, "reaction_energy": {"H": -0.022, "D": -0.016}}}, "electrons_in_HSE06": {"gap of In₀.₅Ga₀.₅As, eV": 0.52, "start": {"iao_charges": {"H263": -0.04, "H264": 0.02, "As103": -0.03, "Ga104": 0.54, "As105": -0.09}}, "top": {"iao_charges": {"H263": 0.06, "H264": -0.03, "As103": -0.22, "Ga104": 0.49, "As105": 0.01}}, "end": {"iao_charges": {"H263": 0.01, "H264": 0.01, "As103": -0.24, "Ga104": 0.55, "As105": -0.09}, "localised orbitals over the valence edge of In₀.₅Ga₀.₅As": [{"eV": 0.98, "spin": "both", "filling": 0.0, "largest_shares": {"As105": 0.15, "In90": 0.12, "As95": 0.11, "Ga104": 0.06}}]}}, "ends_in_HSE06": {"start": [{"atom": "H263", "bonds_angstrom": {"As103": 1.514}}, {"atom": "H264", "bonds_angstrom": {"As105": 1.504}}, {"atom": "As103", "bonds_angstrom": {"H263": 1.514, "Ga107": 2.472, "Ga104": 2.636, "In91": 2.712}, "bond_angles_degrees": [99.8, 103.9, 104.0, 106.1, 109.9, 129.3]}, {"atom": "Ga104", "bonds_angstrom": {"O113": 1.94, "O193": 2.15, "As93": 2.474, "As103": 2.636, "As105": 2.678}}, {"atom": "As105", "bonds_angstrom": {"H264": 1.504, "Ga106": 2.499, "In94": 2.674, "Ga104": 2.678}, "bond_angles_degrees": [99.7, 101.3, 105.5, 107.3, 113.5, 126.1]}], "end": [{"atom": "H263", "bonds_angstrom": {"H264": 0.748}}, {"atom": "H264", "bonds_angstrom": {"H263": 0.748}}, {"atom": "As103", "bonds_angstrom": {"Ga107": 2.458, "Ga104": 2.551, "In91": 2.768}, "bond_angles_degrees": [93.4, 95.7, 116.6]}, {"atom": "Ga104", "bonds_angstrom": {"O113": 1.9, "O193": 2.233, "As93": 2.471, "As103": 2.551}, "bond_angles_degrees": [72.2, 101.1, 107.6, 112.2, 124.9, 126.0]}, {"atom": "As105", "bonds_angstrom": {"Ga106": 2.34, "As95": 2.547, "In94": 2.738}, "bond_angles_degrees": [73.3, 107.4, 112.3]}]}, "near_atoms_in_HSE06_angstrom": {"start": {"H264": [0.08, -1.36, 0.18], "H263": [0.09, 2.73, 0.3], "As105": [0.91, -1.23, -1.07], "As103": [0.87, 2.65, -0.99], "O217": [-0.78, -1.84, 2.02], "Al125": [-0.74, -0.31, 2.79], "Ga104": [2.67, 0.75, -0.66], "O246": [-1.11, 1.31, 2.41], "O199": [1.0, -0.48, 3.08], "In94": [-1.04, -1.25, -2.9], "O193": [3.39, -0.5, 0.94], "Al168": [1.08, -2.27, 2.77], "O109": [-3.65, 0.43, 0.89], "O185": [-2.07, 3.07, 1.1], "Al250": [-0.82, 3.03, 2.37], "Al240": [-3.04, 1.71, 1.96], "As87": [-2.64, 0.85, -2.9], "O262": [1.01, -3.55, 1.63], "Ga106": [1.96, -3.49, -1.19], "In91": [-1.04, 2.89, -2.91], "Al210": [-2.15, -2.84, 2.34], "O113": [3.82, 1.83, 0.47], "Al147": [4.13, 0.82, 1.96], "As93": [3.43, 0.83, -3.01], "O114": [3.3, -3.49, 0.25], "O211": [0.29, 4.4, 2.49], "Ga107": [1.97, 4.86, -0.97], "O115": [2.91, 4.51, 0.85], "As95": [3.25, -3.37, -3.25], "Al243": [1.94, 5.04, 2.24]}, "top, those over 0.1 Å from the start": {"H264": [0.0, 0.0, 0.0], "H263": [-0.02, 0.92, 0.05], "As105": [0.98, -1.09, -1.15], "As103": [0.67, 2.58, -0.68], "Ga104": [2.63, 1.07, -0.85], "Ga106": [1.85, -3.48, -1.04], "In91": [-0.96, 2.86, -2.81], "As93": [3.47, 0.9, -3.13], "Ga107": [1.9, 4.82, -0.87], "As95": [3.12, -3.25, -3.15]}, "end, those over 0.1 Å from the start": {"H264": [-0.93, -0.54, -0.06], "H263": [-0.82, 0.18, -0.22], "As105": [1.35, -1.61, -1.68], "As103": [0.68, 2.54, -0.39], "Ga104": [2.69, 0.99, -0.62], "In94": [-1.02, -1.38, -3.04], "O185": [-2.12, 3.07, 0.99], "Al250": [-0.69, 3.0, 2.06], "O262": [1.02, -3.57, 1.48], "Ga106": [1.6, -3.71, -0.68], "In91": [-0.93, 2.82, -2.62], "O113": [3.96, 1.86, 0.49], "As93": [3.37, 0.99, -3.0], "Ga107": [1.92, 4.61, -0.85], "As95": [2.95, -2.93, -3.15]}}, "run_times": ["r²SCAN relaxation in our DFT code (262 atoms): 150 s on 16 vCPUs (AMD EPYC).", "r²SCAN single point with a search for lower states in our DFT code, 5 runs (261 to 263 atoms): 126 to 461 s each on 32 vCPUs (AMD EPYC, Intel Xeon).", "sketches of the reaction's routes from a model of springs: 5 s on 2 vCPUs (AMD EPYC).", "searches for saddles and their ends with a learned potential, and not DFT (263 atoms): 126 s on one shared H100.", "r²SCAN single point in our DFT code, 3 runs (263 atoms): 145 to 221 s each on 16 vCPUs (AMD EPYC 9755, Intel Xeon).", "r²SCAN relaxation of a reaction's end in our DFT code, 4 runs (263 atoms): 147 to 682 s each on 16 vCPUs (AMD EPYC, Intel Xeon).", "r²SCAN elastic band in our DFT code (263 atoms): 826 s on 32 vCPUs (AMD EPYC).", "r²SCAN relaxation of a reaction's end in our DFT code (261 atoms): 834 s on 32 vCPUs (Intel Xeon).", "HSE06 relaxation in our DFT code (262 atoms): 30 s on one H200.", "HSE06 single point with a search for lower states in our DFT code (262 atoms): 59 s on one H200.", "HSE06 relaxation of a reaction's end in our DFT code, 3 runs (261 to 263 atoms): 557 to 3,355 s each on 32 vCPUs (AMD EPYC 9755, Intel Xeon).", "HSE06 elastic band in our DFT code (263 atoms): 182 s on one H100.", "HSE06 single point with a search for lower states in our DFT code, 4 runs (261 to 263 atoms): 55 to 82 s each on one H100.", "HISS single point with a search for lower states in our DFT code, 5 runs (261 to 263 atoms): 71 to 85 s each on one H100.", "r²SCAN displacements of hydrogen in our DFT code, 3 runs (263 atoms): 657 to 775 s each on 16 vCPUs (AMD EPYC, Intel Xeon, Intel Xeon 6975P-C)."]}